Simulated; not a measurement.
{"pair": "Ca–Ni", "atomic_numbers": [20, 28], "series": ["Short-range repulsion between Ca and another atom", "Short-range repulsion between Ni and another atom"], "about": "The energy of two neutral atoms as they're pushed together, over that of the separate atoms in the same method. It sets how an ion scatters and slows in plasma etching, sputtering and implantation. Each value is that of the lowest electronic state found with the nuclei at rest. A real collision can be too fast to stay in that state, and can eject electrons, and in a solid the neighbours change the last few eV.", "method": "All-electron calculations in PySCF, spin-unrestricted, with scalar relativity (spin-free X2C), Gaussian nuclei, density fitting and no spin–orbit coupling. The basis is Dyall's uncontracted all-electron triple-zeta one, to which we added even-tempered diffuse functions, and d and f functions in its gaps. It has no counterpoise correction. Of the functionals, r²SCAN is the main one, and only ωB97M-V has a term for dispersion.", "search": "At each distance r²SCAN searched the spins and the numbers of filled σ, π, δ and φ orbitals, in the like double-zeta basis, with real orbitals and the symmetry C2v. It moved one electron at a time, tried the neighbouring distances' configurations and orbitals, and tried opposite spins on the two atoms. The other methods ranked up to twelve of its configurations within 2 eV of its lowest, in that basis. Its own lowest few and each of theirs were then run in the triple-zeta basis, where each method gives its lowest. They all start from r²SCAN's orbitals, so they can miss a state that it puts higher or lacks, as where Hartree–Fock would part the two spins further, or slide into another of the same symmetry. No solution's stability was tested, so one may be a saddle point, and too high. For each free atom, up to eight within 2 eV were run in every method. A d-block atom was also run from every high-spin filling of its s and d orbitals, and of their hybrids. Under about 100 eV, Hartree–Fock then made a like search of its own for the pair, and gives the lower of its two results. MP2 and CCSD(T) weren't run on that search's states.", "correlated_methods": "CCSD(T) is unrestricted MP2 in the triple-zeta basis, plus the difference between CCSD(T) and MP2 in the double-zeta one, without its highest empty orbitals. For the pair it's the lowest over the configurations that are lowest in r²SCAN, ωB97M-V or MP2. A run with an amplitude over 0.6 has broken down, and isn't counted, for the pair or for an atom. CCSD(T) also needs the same Hartree–Fock determinant in both bases. So under 100 eV it isn't given where a jump in the difference between their MP2 correlation energies suggests otherwise, as at about 0.2% of points. MP2 and CCSD(T) correlate the outer 36 of the 48 electrons, and are given only at distances where a gap still lies between those and the rest. In MP2 tests of four heavy pairs that freeze shallow shells, that raised the repulsion by up to 4% at 20 to 110 eV, and by up to 16% at a few eV.", "formulas": "ZBL, Kr–C and Molière aren't calculations of this pair. They're the general screened Coulomb formulas that simulators of sputtering and implantation use, with the last two on Firsov's screening length, as in SDTrimSP's manual (Mutzke et al., report IPP 2019-02).", "numerical_checks": "A sample of 89 pairs was searched again, about twice as widely. Atoms with open d shells are the hardest to search, and there is one such atom in 39 of those pairs, and two in 14. Of the sample's 1845 distances, the second search was over 0.05 eV lower at 5 (at worst by 0.08 eV, for Mg–La at 2.2 Å, or 4% of its energy of 2.11 eV), and the first at 4 (at worst by 0.12 eV, for Br–Zr at 2 Å, or 7.1% of its energy of -1.67 eV). At 24 test geometries of 12 pairs, a much finer grid, exact integrals on the same density, and dropping fewer nearly dependent functions each moved r²SCAN's repulsion by at most 0.004 eV, and at most 0.7%.", "lab_check": "This sort of pair hasn't been checked against measurements, which we have only for pairs of noble gases. Pairs of noble gases missed our check against 26 curves of 14 pairs, which were fitted to the scattering of fast beams between 1954 and 1974, and mostly come from one review (Leonas, Sov. Phys. Usp. 15, 266 (1973)). At the middles of those curves, from 0.4 to 78 eV, r²SCAN's closest approach is off by a mean 5.4% (the mark was 5%, the signed mean is +3.7% and the worst 13%), CCSD(T)'s by 5.4% and the ZBL formula's by 9.7%. In its changes between pairs, of a mean 0.61 Å, r²SCAN is off by 21% (the mark was a third), with the right sign in 219 of the 222 over 0.1 Å.", "doubts": ["Some of these results are doubtful; see the notes after them."], "free_atoms_in_r²SCAN": {"Ca": {"spin": 0, "highest_filled_level_eV": -3.83}, "Ni": {"spin": 2, "highest_filled_level_eV": -5.01}}, "energies_eV": [{"distance_Å": 0.2, "r²SCAN": 10460.1, "LDA": 10441.2, "PBE0": 10456.4, "ωB97M-V": 10461.9, "Hartree–Fock": 10468.6, "MP2": 10464.4, "CCSD(T)": 10463.8, "ZBL": 10242.2, "Kr–C": 10316.5, "Molière": 9997.3}, {"distance_Å": 0.25, "r²SCAN": 6433.1, "LDA": 6416.8, "PBE0": 6430.2, "ωB97M-V": 6434.5, "Hartree–Fock": 6442.3, "MP2": 6436.7, "CCSD(T)": 6436.5, "ZBL": 6342.4, "Kr–C": 6465.0, "Molière": 6385.3}, {"distance_Å": 0.3, "r²SCAN": 4124.7, "LDA": 4111.7, "PBE0": 4122.4, "ωB97M-V": 4126.0, "Hartree–Fock": 4130.2, "MP2": 4126.9, "CCSD(T)": 4126.3, "ZBL": 4155.1, "Kr–C": 4286.2, "Molière": 4353.7}, {"distance_Å": 0.35, "r²SCAN": 2771.4, "LDA": 2760.5, "PBE0": 2769.7, "ωB97M-V": 2772.9, "Hartree–Fock": 2775.9, "MP2": 2773.4, "CCSD(T)": 2772.6, "ZBL": 2838.2, "Kr–C": 2957.1, "Molière": 3107.7}, {"distance_Å": 0.4, "r²SCAN": 1950.3, "LDA": 1941.2, "PBE0": 1949.2, "ωB97M-V": 1952.2, "Hartree–Fock": 1954.3, "MP2": 1952.6, "CCSD(T)": 1951.9, "ZBL": 2002.9, "Kr–C": 2102.5, "Molière": 2292.6}, {"distance_Å": 0.45, "r²SCAN": 1424.0, "LDA": 1416.5, "PBE0": 1423.3, "ωB97M-V": 1425.9, "Hartree–Fock": 1428.7, "MP2": 1426.4, "CCSD(T)": 1425.9, "ZBL": 1451.2, "Kr–C": 1531.1, "Molière": 1732.5}, {"distance_Å": 0.5, "r²SCAN": 1047.2, "LDA": 1040.7, "PBE0": 1046.9, "ωB97M-V": 1049.3, "Hartree–Fock": 1053.2, "MP2": 1049.5, "CCSD(T)": 1049.4, "ZBL": 1074.5, "Kr–C": 1137.3, "Molière": 1333.1}, {"distance_Å": 0.6, "r²SCAN": 544.9, "LDA": 540.0, "PBE0": 544.9, "ωB97M-V": 546.5, "Hartree–Fock": 550.0, "MP2": 545.6, "CCSD(T)": 546.0, "ZBL": 619.9, "Kr–C": 658.2, "Molière": 819.9}, {"distance_Å": 0.7, "r²SCAN": 294.1, "LDA": 290.4, "PBE0": 294.3, "ωB97M-V": 295.5, "Hartree–Fock": 299.2, "MP2": 294.5, "CCSD(T)": 295.1, "ZBL": 376.8, "Kr–C": 400.6, "Molière": 522.0}, {"distance_Å": 0.8, "r²SCAN": 168.1, "LDA": 165.1, "PBE0": 168.5, "ωB97M-V": 169.5, "Hartree–Fock": 173.8, "MP2": 168.3, "CCSD(T)": 169.3, "ZBL": 238.0, "Kr–C": 253.4, "Molière": 340.3}, {"distance_Å": 0.9, "r²SCAN": 100.5, "LDA": 97.84, "PBE0": 101.1, "ωB97M-V": 102.0, "Hartree–Fock": 107.1, "MP2": 100.4, "CCSD(T)": 101.9, "ZBL": 154.8, "Kr–C": 165.1, "Molière": 225.6}, {"distance_Å": 1.0, "r²SCAN": 61.07, "LDA": 58.6, "PBE0": 61.79, "ωB97M-V": 62.62, "Hartree–Fock": 68.5, "MP2": 60.59, "CCSD(T)": 62.63, "ZBL": 103.2, "Kr–C": 110.1, "Molière": 151.5}, {"distance_Å": 1.1, "r²SCAN": 36.56, "LDA": 34.24, "PBE0": 37.42, "ωB97M-V": 38.21, "Hartree–Fock": 44.64, "MP2": 35.65, "CCSD(T)": 38.19, "ZBL": 70.19, "Kr–C": 74.74, "Molière": 102.8}, {"distance_Å": 1.2, "r²SCAN": 21.11, "LDA": 18.9, "PBE0": 22.07, "ωB97M-V": 22.83, "Hartree–Fock": 29.47, "MP2": 19.77, "CCSD(T)": 22.7, "ZBL": 48.59, "Kr–C": 51.47, "Molière": 70.3}, {"distance_Å": 1.3, "r²SCAN": 11.54, "LDA": 9.426, "PBE0": 12.57, "ωB97M-V": 13.29, "Hartree–Fock": 19.96, "MP2": 9.862, "CCSD(T)": 13.03, "ZBL": 34.18, "Kr–C": 35.85, "Molière": 48.44}, {"distance_Å": 1.4, "r²SCAN": 5.768, "LDA": 3.739, "PBE0": 6.844, "ωB97M-V": 7.534, "Hartree–Fock": 14.17, "MP2": 3.897, "CCSD(T)": 7.155, "ZBL": 24.39, "Kr–C": 25.19, "Molière": 33.57}, {"distance_Å": 1.5, "r²SCAN": 2.374, "LDA": 0.424, "PBE0": 3.472, "ωB97M-V": 4.136, "Hartree–Fock": 10.74, "CCSD(T)": 3.663, "ZBL": 17.63, "Kr–C": 17.83, "Molière": 23.39}, {"distance_Å": 1.6, "r²SCAN": 0.42, "LDA": -1.457, "PBE0": 1.524, "ωB97M-V": 2.162, "Hartree–Fock": 8.729, "CCSD(T)": 1.63, "ZBL": 12.91, "Kr–C": 12.7, "Molière": 16.36}, {"distance_Å": 1.8, "r²SCAN": -1.285, "LDA": -3.034, "PBE0": -0.208, "ωB97M-V": 0.369, "Hartree–Fock": 5.775, "MP2": -2.846, "CCSD(T)": -0.187, "ZBL": 7.15, "Kr–C": 6.535, "Molière": 8.103}, {"distance_Å": 2.0, "r²SCAN": -1.723, "LDA": -3.362, "PBE0": -0.699, "ωB97M-V": -0.19, "Hartree–Fock": 3.789, "MP2": -3.16, "CCSD(T)": -0.711, "ZBL": 4.116, "Kr–C": 3.413, "Molière": 4.063}], "closest_approach": {"about": "The turning point of a head-on collision with that energy in the centre-of-mass frame, by interpolating each method's energies.", "values": [{"energy_eV": 1, "distance_Å": {"r²SCAN": 1.563, "LDA": 1.478, "PBE0": 1.64, "ωB97M-V": 1.702, "MP2": 1.48, "CCSD(T)": 1.647, "ZBL": 2.568, "Kr–C": 2.387, "Molière": 2.415}, "formulas'_errors_in_%_of_r²SCAN's_distance": {"ZBL": 64.3, "Kr–C": 52.7, "Molière": 54.5}, "of_the_methods_but_Hartree–Fock": {"spread_in_%_of_r²SCAN's_distance": 14.3, "against_ZBL": "all stop the atoms closer together"}}, {"energy_eV": 3, "distance_Å": {"r²SCAN": 1.477, "LDA": 1.418, "PBE0": 1.52, "ωB97M-V": 1.551, "MP2": 1.421, "CCSD(T)": 1.527, "ZBL": 2.12, "Kr–C": 2.04, "Molière": 2.089}, "formulas'_errors_in_%_of_r²SCAN's_distance": {"ZBL": 43.6, "Kr–C": 38.1, "Molière": 41.4}, "of_the_methods_but_Hartree–Fock": {"spread_in_%_of_r²SCAN's_distance": 9.0, "against_ZBL": "all stop the atoms closer together"}}, {"energy_eV": 10, "distance_Å": {"r²SCAN": 1.322, "LDA": 1.292, "PBE0": 1.339, "ωB97M-V": 1.351, "Hartree–Fock": 1.532, "MP2": 1.298, "CCSD(T)": 1.345, "ZBL": 1.685, "Kr–C": 1.671, "Molière": 1.74}, "formulas'_errors_in_%_of_r²SCAN's_distance": {"ZBL": 27.4, "Kr–C": 26.4, "Molière": 31.6}, "of_the_methods_but_Hartree–Fock": {"spread_in_%_of_r²SCAN's_distance": 4.4, "against_ZBL": "all stop the atoms closer together"}}, {"energy_eV": 30, "distance_Å": {"r²SCAN": 1.137, "LDA": 1.123, "PBE0": 1.143, "ωB97M-V": 1.148, "Hartree–Fock": 1.196, "MP2": 1.131, "CCSD(T)": 1.147, "ZBL": 1.338, "Kr–C": 1.35, "Molière": 1.431}, "formulas'_errors_in_%_of_r²SCAN's_distance": {"ZBL": 17.7, "Kr–C": 18.8, "Molière": 25.9}, "of_the_methods_but_Hartree–Fock": {"spread_in_%_of_r²SCAN's_distance": 2.1, "against_ZBL": "all stop the atoms closer together"}}, {"energy_eV": 100, "distance_Å": {"r²SCAN": 0.901, "LDA": 0.896, "PBE0": 0.902, "ωB97M-V": 0.904, "Hartree–Fock": 0.915, "MP2": 0.901, "CCSD(T)": 0.904, "ZBL": 1.008, "Kr–C": 1.024, "Molière": 1.107}, "formulas'_errors_in_%_of_r²SCAN's_distance": {"ZBL": 11.9, "Kr–C": 13.7, "Molière": 22.9}, "of_the_methods_but_Hartree–Fock": {"spread_in_%_of_r²SCAN's_distance": 0.9, "against_ZBL": "all stop the atoms closer together"}}, {"energy_eV": 300, "distance_Å": {"r²SCAN": 0.697, "LDA": 0.695, "PBE0": 0.697, "ωB97M-V": 0.697, "Hartree–Fock": 0.7, "MP2": 0.697, "CCSD(T)": 0.697, "ZBL": 0.749, "Kr–C": 0.762, "Molière": 0.83}, "formulas'_errors_in_%_of_r²SCAN's_distance": {"ZBL": 7.5, "Kr–C": 9.4, "Molière": 19.2}, "of_the_methods_but_Hartree–Fock": {"spread_in_%_of_r²SCAN's_distance": 0.4, "against_ZBL": "all stop the atoms closer together"}}, {"energy_eV": 1000, "distance_Å": {"r²SCAN": 0.507, "LDA": 0.506, "PBE0": 0.507, "ωB97M-V": 0.508, "Hartree–Fock": 0.508, "MP2": 0.508, "CCSD(T)": 0.508, "ZBL": 0.512, "Kr–C": 0.523, "Molière": 0.558}, "formulas'_errors_in_%_of_r²SCAN's_distance": {"ZBL": 1.0, "Kr–C": 3.0, "Molière": 10.0}, "of_the_methods_but_Hartree–Fock": {"spread_in_%_of_r²SCAN's_distance": 0.3, "against_ZBL": "all stop the atoms closer together"}}, {"energy_eV": 3000, "distance_Å": {"r²SCAN": 0.3395, "LDA": 0.339, "PBE0": 0.3394, "ωB97M-V": 0.3396, "Hartree–Fock": 0.3397, "MP2": 0.3396, "CCSD(T)": 0.3396, "ZBL": 0.3424, "Kr–C": 0.348, "Molière": 0.3556}, "formulas'_errors_in_%_of_r²SCAN's_distance": {"ZBL": 0.9, "Kr–C": 2.5, "Molière": 4.7}, "of_the_methods_but_Hartree–Fock": {"spread_in_%_of_r²SCAN's_distance": 0.2, "against_ZBL": "all stop the atoms closer together"}}]}, "momentum_transfer_cross_section": {"about": "The classical scattering integral of 1 − cos θ over the impact area, at that energy in the centre-of-mass frame, by our own quadrature. A calculated curve counts only where it's positive, so the pair's attraction is left out. The nuclear stopping is the energy that the moving atom loses to one at rest, integrated over the impact area, and so is that area times half its loss in a head-on collision. It's for the elements' mean masses, and leaves out electronic stopping.", "values": [{"energy_eV": 100, "area_Å²": {"r²SCAN": 2.99, "LDA": 2.96, "PBE0": 3.0, "ωB97M-V": 3.01, "MP2": 3.0, "CCSD(T)": 3.02, "ZBL": 3.81, "Kr–C": 3.93, "Molière": 4.53}, "formulas'_errors_in_%_of_r²SCAN's_area": {"ZBL": 27.1, "Kr–C": 31.3, "Molière": 51.3}, "nuclear_stopping": {"Ca on Ni": {"energy_in_the_laboratory_eV": 168, "eV_Å²": {"r²SCAN": 243.0, "ZBL": 309.0}}, "Ni on Ca": {"energy_in_the_laboratory_eV": 246, "eV_Å²": {"r²SCAN": 356.0, "ZBL": 452.0}}}}, {"energy_eV": 300, "area_Å²": {"r²SCAN": 1.83, "LDA": 1.82, "PBE0": 1.83, "ωB97M-V": 1.83, "MP2": 1.83, "CCSD(T)": 1.83, "ZBL": 2.17, "Kr–C": 2.25, "Molière": 2.67}, "formulas'_errors_in_%_of_r²SCAN's_area": {"ZBL": 18.8, "Kr–C": 23.2, "Molière": 45.9}, "nuclear_stopping": {"Ca on Ni": {"energy_in_the_laboratory_eV": 505, "eV_Å²": {"r²SCAN": 445.0, "ZBL": 529.0}}, "Ni on Ca": {"energy_in_the_laboratory_eV": 739, "eV_Å²": {"r²SCAN": 652.0, "ZBL": 774.0}}}}, {"energy_eV": 1000, "area_Å²": {"r²SCAN": 0.997, "LDA": 0.994, "PBE0": 0.997, "ωB97M-V": 0.998, "MP2": 0.999, "CCSD(T)": 0.998, "ZBL": 1.07, "Kr–C": 1.11, "Molière": 1.3}, "formulas'_errors_in_%_of_r²SCAN's_area": {"ZBL": 6.9, "Kr–C": 11.1, "Molière": 30.0}, "nuclear_stopping": {"Ca on Ni": {"energy_in_the_laboratory_eV": 1683, "eV_Å²": {"r²SCAN": 809.0, "ZBL": 865.0}}, "Ni on Ca": {"energy_in_the_laboratory_eV": 2464, "eV_Å²": {"r²SCAN": 1190.0, "ZBL": 1270.0}}}}, {"energy_eV": 3000, "area_Å²": {"r²SCAN": 0.494, "LDA": 0.493, "PBE0": 0.494, "ωB97M-V": 0.495, "MP2": 0.495, "CCSD(T)": 0.495, "ZBL": 0.502, "Kr–C": 0.521, "Molière": 0.571}, "formulas'_errors_in_%_of_r²SCAN's_area": {"ZBL": 1.5, "Kr–C": 5.4, "Molière": 15.4}, "nuclear_stopping": {"Ca on Ni": {"energy_in_the_laboratory_eV": 5049, "eV_Å²": {"r²SCAN": 1200.0, "ZBL": 1220.0}}, "Ni on Ca": {"energy_in_the_laboratory_eV": 7393, "eV_Å²": {"r²SCAN": 1760.0, "ZBL": 1790.0}}}}]}, "electronic_states": {"about": "In r²SCAN. The screening is the energy as a share of the bare nuclei's repulsion. The spin is the excess of electrons with one spin over those with the other, or 2S. Where S² is well over S(S + 1), the determinant mixes several spin states, and its spin needn't be the true ground state's. Other methods' spins are given where their lowest configuration's differs. A dipole is positive if the second atom's end is. The next configuration's energy is over the lowest's, and is given only where one that was run lies within 1 eV. It has to differ in its numbers of σ, π, δ or φ electrons, or of doubly filled orbitals.", "values": [{"distance_Å": 0.2, "screening": 0.259, "electrons": "21 σ, 20 π, 7 δ", "spin": 2, "S²": 2.02, "highest_filled_level_eV": -4.11, "dipole_D": 1.29, "next_configuration_eV": 0.47, "starts_tried": 17}, {"distance_Å": 0.25, "screening": 0.199, "electrons": "20 σ, 24 π, 4 δ", "spin": 0, "S²": 0.0, "highest_filled_level_eV": -5.46, "dipole_D": -3.87, "starts_tried": 9}, {"distance_Å": 0.3, "screening": 0.153, "electrons": "20 σ, 24 π, 4 δ", "spin": 0, "S²": 0.0, "highest_filled_level_eV": -5.17, "dipole_D": -4.08, "starts_tried": 9}, {"distance_Å": 0.35, "screening": 0.12, "electrons": "20 σ, 24 π, 4 δ", "spin": 0, "S²": 0.0, "highest_filled_level_eV": -4.75, "dipole_D": -4.26, "next_configuration_eV": 0.91, "starts_tried": 8}, {"distance_Å": 0.4, "screening": 0.0967, "electrons": "21 σ, 23 π, 4 δ", "spin": 2, "S²": 2.01, "highest_filled_level_eV": -4.5, "dipole_D": -0.15, "spin_in_other_methods": {"LDA": 0}, "next_configuration_eV": 0.17, "starts_tried": 17}, {"distance_Å": 0.45, "screening": 0.0795, "electrons": "22 σ, 22 π, 4 δ", "spin": 2, "S²": 2.04, "highest_filled_level_eV": -4.31, "dipole_D": -2.18, "starts_tried": 17}, {"distance_Å": 0.5, "screening": 0.0649, "electrons": "22 σ, 22 π, 4 δ", "spin": 2, "S²": 2.02, "highest_filled_level_eV": -3.6, "dipole_D": -5.06, "next_configuration_eV": 0.77, "starts_tried": 17}, {"distance_Å": 0.6, "screening": 0.0405, "electrons": "24 σ, 20 π, 4 δ", "spin": 0, "S²": 0.0, "highest_filled_level_eV": -2.85, "dipole_D": 2.84, "spin_in_other_methods": {"Hartree–Fock": 2}, "next_configuration_eV": 0.21, "starts_tried": 13}, {"distance_Å": 0.7, "screening": 0.0255, "electrons": "24 σ, 20 π, 4 δ", "spin": 0, "S²": 0.0, "highest_filled_level_eV": -3.72, "dipole_D": -0.99, "starts_tried": 9}, {"distance_Å": 0.8, "screening": 0.0167, "electrons": "24 σ, 20 π, 4 δ", "spin": 0, "S²": 0.0, "highest_filled_level_eV": -3.99, "dipole_D": -2.51, "starts_tried": 8}, {"distance_Å": 0.9, "screening": 0.0112, "electrons": "24 σ, 20 π, 4 δ", "spin": 0, "S²": 0.0, "highest_filled_level_eV": -3.89, "dipole_D": -3.46, "starts_tried": 8}, {"distance_Å": 1.0, "screening": 0.00757, "electrons": "24 σ, 20 π, 4 δ", "spin": 0, "S²": 0.0, "highest_filled_level_eV": -3.74, "dipole_D": -4.12, "starts_tried": 8}, {"distance_Å": 1.1, "screening": 0.00499, "electrons": "24 σ, 20 π, 4 δ", "spin": 0, "S²": 0.0, "highest_filled_level_eV": -3.62, "dipole_D": -4.51, "starts_tried": 8}, {"distance_Å": 1.2, "screening": 0.00314, "electrons": "24 σ, 20 π, 4 δ", "spin": 0, "S²": 0.0, "highest_filled_level_eV": -3.56, "dipole_D": -4.65, "starts_tried": 8}, {"distance_Å": 1.3, "screening": 0.00186, "electrons": "24 σ, 20 π, 4 δ", "spin": 0, "S²": 0.0, "highest_filled_level_eV": -3.55, "dipole_D": -4.62, "starts_tried": 8}, {"distance_Å": 1.4, "screening": 0.001, "electrons": "24 σ, 20 π, 4 δ", "spin": 0, "S²": 0.0, "highest_filled_level_eV": -3.58, "dipole_D": -4.52, "starts_tried": 8}, {"distance_Å": 1.5, "screening": 0.000442, "electrons": "24 σ, 20 π, 4 δ", "spin": 0, "S²": 0.0, "highest_filled_level_eV": -3.63, "dipole_D": -4.44, "starts_tried": 8}, {"distance_Å": 1.6, "screening": 8.33e-05, "electrons": "24 σ, 20 π, 4 δ", "spin": 0, "S²": 0.0, "highest_filled_level_eV": -3.69, "dipole_D": -4.39, "starts_tried": 12}, {"distance_Å": 1.8, "screening": -0.000287, "electrons": "24 σ, 20 π, 4 δ", "spin": 0, "S²": 0.0, "highest_filled_level_eV": -3.82, "dipole_D": -4.43, "spin_in_other_methods": {"Hartree–Fock": 2}, "starts_tried": 14}, {"distance_Å": 2.0, "screening": -0.000427, "electrons": "24 σ, 20 π, 4 δ", "spin": 0, "S²": 0.0, "highest_filled_level_eV": -3.21, "dipole_D": -4.57, "spin_in_other_methods": {"Hartree–Fock": 2}, "starts_tried": 14}]}, "convergence_with_the_basis": [{"distance_Å": 0.35, "r²SCAN_eV": {"double_zeta": 2812.7, "triple_zeta": 2771.4, "quadruple_zeta": 2769.0}, "triple_over_quadruple_in_%": 0.1}, {"distance_Å": 0.7, "r²SCAN_eV": {"double_zeta": 300.4, "triple_zeta": 294.1, "quadruple_zeta": 293.7}, "triple_over_quadruple_in_%": 0.1}, {"distance_Å": 1.1, "r²SCAN_eV": {"double_zeta": 38.41, "triple_zeta": 36.56, "quadruple_zeta": 36.42}, "triple_over_quadruple_in_%": 0.4}, {"distance_Å": 1.5, "r²SCAN_eV": {"double_zeta": 2.745, "triple_zeta": 2.374, "quadruple_zeta": 2.343}, "triple_over_quadruple_in_%": 1.3}], "against_VASP": {"about": "How close VASP's PAW files can come. These are other runs than those above: r²SCAN without spin and with Fermi smearing of 0.3 eV, for the pair and its atoms, so that both codes treat spin and occupations alike. The values are free energies. VASP had its PBE-made files, a cubic box of 11 Å and the stated cutoff. Its error is against PySCF with all electrons, and includes those of its frozen cores, its overlapping spheres, its cutoff and its box, and that of PySCF's basis. The box's reached 3.5% in tests with Cs, at 3 eV. VASP's error is given as a percentage only where the all-electron repulsion is over 3 eV. A null is a run that didn't converge or finish, as VASP's may not where its spheres overlap far.", "values": [{"distance_Å": 0.8, "all_electrons_eV": 167.9, "VASP_eV": {"Ca_pv and Ni at 400 eV": 97.64, "Ca_sv and Ni_pv at 400 eV": 258.1, "Ca_sv_GW and Ni_sv_GW at 900 eV": 256.1}, "error_in_%": {"Ca_pv and Ni at 400 eV": -41.8, "Ca_sv and Ni_pv at 400 eV": 53.7, "Ca_sv_GW and Ni_sv_GW at 900 eV": 52.5}}, {"distance_Å": 0.9, "all_electrons_eV": 100.3, "VASP_eV": {"Ca_pv and Ni at 400 eV": 51.17, "Ca_sv and Ni_pv at 400 eV": 158.3, "Ca_sv_GW and Ni_sv_GW at 900 eV": 146.6}, "error_in_%": {"Ca_pv and Ni at 400 eV": -49.0, "Ca_sv and Ni_pv at 400 eV": 57.9, "Ca_sv_GW and Ni_sv_GW at 900 eV": 46.2}}, {"distance_Å": 1.0, "all_electrons_eV": 60.82, "VASP_eV": {"Ca_pv and Ni at 400 eV": 27.61, "Ca_sv and Ni_pv at 400 eV": 104.8, "Ca_sv_GW and Ni_sv_GW at 900 eV": 82.21}, "error_in_%": {"Ca_pv and Ni at 400 eV": -54.6, "Ca_sv and Ni_pv at 400 eV": 72.3, "Ca_sv_GW and Ni_sv_GW at 900 eV": 35.2}}, {"distance_Å": 1.1, "all_electrons_eV": 36.3, "VASP_eV": {"Ca_pv and Ni at 400 eV": 16.47, "Ca_sv and Ni_pv at 400 eV": 65.31, "Ca_sv_GW and Ni_sv_GW at 900 eV": 45.33}, "error_in_%": {"Ca_pv and Ni at 400 eV": -54.6, "Ca_sv and Ni_pv at 400 eV": 79.9, "Ca_sv_GW and Ni_sv_GW at 900 eV": 24.9}}, {"distance_Å": 1.2, "all_electrons_eV": 20.84, "VASP_eV": {"Ca_pv and Ni at 400 eV": 10.79, "Ca_sv and Ni_pv at 400 eV": 36.51, "Ca_sv_GW and Ni_sv_GW at 900 eV": 24.5}, "error_in_%": {"Ca_pv and Ni at 400 eV": -48.2, "Ca_sv and Ni_pv at 400 eV": 75.2, "Ca_sv_GW and Ni_sv_GW at 900 eV": 17.6}}, {"distance_Å": 1.3, "all_electrons_eV": 11.26, "VASP_eV": {"Ca_pv and Ni at 400 eV": 7.132, "Ca_sv and Ni_pv at 400 eV": 18.94, "Ca_sv_GW and Ni_sv_GW at 900 eV": 12.69}, "error_in_%": {"Ca_pv and Ni at 400 eV": -36.7, "Ca_sv and Ni_pv at 400 eV": 68.1, "Ca_sv_GW and Ni_sv_GW at 900 eV": 12.7}}, {"distance_Å": 1.4, "all_electrons_eV": 5.488, "VASP_eV": {"Ca_pv and Ni at 400 eV": 4.396, "Ca_sv and Ni_pv at 400 eV": 9.119, "Ca_sv_GW and Ni_sv_GW at 900 eV": 6.006}, "error_in_%": {"Ca_pv and Ni at 400 eV": -19.9, "Ca_sv and Ni_pv at 400 eV": 66.2, "Ca_sv_GW and Ni_sv_GW at 900 eV": 9.4}}, {"distance_Å": 1.5, "all_electrons_eV": 2.097, "VASP_eV": {"Ca_pv and Ni at 400 eV": 2.285, "Ca_sv and Ni_pv at 400 eV": 3.858, "Ca_sv_GW and Ni_sv_GW at 900 eV": 2.276}}, {"distance_Å": 1.6, "all_electrons_eV": 0.147, "VASP_eV": {"Ca_pv and Ni at 400 eV": 0.712, "Ca_sv and Ni_pv at 400 eV": 1.066, "Ca_sv_GW and Ni_sv_GW at 900 eV": 0.217}}, {"distance_Å": 1.8, "all_electrons_eV": -1.563, "VASP_eV": {"Ca_pv and Ni at 400 eV": -1.091, "Ca_sv and Ni_pv at 400 eV": -1.271, "Ca_sv_GW and Ni_sv_GW at 900 eV": -1.545}}, {"distance_Å": 2.0, "all_electrons_eV": -2.088, "VASP_eV": {"Ca_pv and Ni at 400 eV": -1.812, "Ca_sv and Ni_pv at 400 eV": -1.98, "Ca_sv_GW and Ni_sv_GW at 900 eV": -2.083}}]}, "notes_on_the_results": {"doubts": ["The free Ni atom was run several times, for different pairs, and ended in determinants within 0.001 eV of each other, which differ in how its open shell is filled. Their highest filled levels run from -5.02 to -4.99 eV, so that level is unsure by 0.6%.", "At 1.2, 1.3, 1.4, 1.5, 1.6, 1.8, 2 Å MP2 is over 1.5 eV and over 10% from CCSD(T), so its second order isn't enough there."]}, "run_times": ["a free atom's levels in PySCF, in r²SCAN and then Hartree–Fock, to choose its frozen core, 2 runs (1 atoms): 3 to 14 s each on 16 vCPUs (AMD EPYC).", "all-electron runs of a free atom in PySCF: a search of its configurations in r²SCAN, and then LDA, PBE0, ωB97M-V, Hartree–Fock, MP2 and CCSD(T), 2 runs (1 atoms): 32 to 123 s each on 16 vCPUs (AMD EPYC).", "all-electron runs of the pair at each distance in PySCF: a search of its configurations in r²SCAN, and then LDA, PBE0, ωB97M-V, Hartree–Fock, MP2 and CCSD(T) (2 atoms): 3,441 s on 32 vCPUs (AMD EPYC).", "a search of the pair's configurations, in all-electron Hartree–Fock in PySCF (2 atoms): 681 s on 16 vCPUs (Intel Xeon).", "all-electron runs of a free atom in PySCF, from each high-spin filling of its s and d orbitals: r²SCAN, LDA, PBE0, ωB97M-V, Hartree–Fock, MP2 and CCSD(T) (1 atoms): 142 s on 16 vCPUs (AMD EPYC).", "all-electron r²SCAN single points without spin in PySCF, of the pair and its atoms (2 atoms): 138 s on 16 vCPUs (Intel Xeon)."]}